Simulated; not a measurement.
{"formula": "K3P", "space_group": "P6_3/mmc", "property": "surface energy and band edges", "of": {"face": "(1 0 -1 1)", "termination": "K, with 2 K at 0.73 Å beneath it as cut"}, "method": {"name": "r²SCAN+rVV10 on a slab, with HSE06 for the band edges that are marked so", "program": "dft", "known_error": "In our tests on ten faces, ionisation energies were on average 0.4 eV off in HSE06 and 0.8 in r²SCAN, and up to 1.1 and 1.7 too low (MgO), and seven faces' affinities 0.3 and 0.4 eV off on average, and up to 0.9 and 1.2; the surface energy is untested."}, "notes": ["The band edges are the crystal's own, and leave out the face's states in the gap.", "The cut breaks 12.8 K–P (3.25 to 3.66 Å) bonds per nm², for the two new faces together.", "The slab is bare and stoichiometric. A learned potential (PET-OMat) chose its cut and starting positions, from which r²SCAN+rVV10 relaxed it, with its middle held. A reconstruction may have been missed."], "caution": "The crystal's structure or ground state is in some doubt; see the notes after the results.", "values": {"surface_energy_J_per_m2": 0.32, "ionisation_energy_eV": 1.99, "electron_affinity_eV": 1.4, "ionisation_energy_hse06_eV": 2.09, "electron_affinity_hse06_eV": 1.21, "gap_at_face_eV": 0.29, "empty_surface_states_below_conduction_bottom_eV": 0.31, "tensile_surface_stress_averaged_over_directions_N_per_m": 0.4, "outer_atoms_move_out_from_slab_middle_A": {"K": -0.18}}, "structure": {"cell": {"a": 5.636, "c": 9.96}, "sites": [["K", "2b", 0, 0, 0.25], ["K", "4f", "1/3", "2/3", 0.5814], ["P", "2c", "1/3", "2/3", 0.25]], "relaxed_in": "r²SCAN+rVV10", "starting_structure": "a calculated one from the Materials Project", "slab": {"atoms": 40, "thickness_A": 21.9, "surface_cell": {"a": 5.64, "b": 11.44, "gamma": 75.7}}}, "ground_state": {"method": "r²SCAN+rVV10", "program": "dft", "energy_above_hull_meV_per_atom": 0, "magnetic_order": "none"}, "notes_on_the_results": {"notes": ["The remaining notes are on the crystal's structure and ground state.", "At its size, the gap in r²SCAN+rVV10 is typically 20 to 40% too narrow, by our tests, and can be under half the real one."]}, "run_times": {"this_property": ["The learned potential PET-OMat, first guess at the structure, which DFT may not use (8 atoms): 8 s on 4 vCPUs (AMD EPYC).", "The learned potential PET-OMat, screening and relaxations of candidate slabs, 3 runs (at most 128 atoms): from 39 s (1 face) to 6.0 min (13 faces) on 16 vCPUs (AMD EPYC), summing to 7.6 min.", "r²SCAN+rVV10 relaxation in a fixed cell, 6 runs (cell with vacuum): from 10 s (16 atoms, 16 k-points, 4 steps) to 44 s (40 atoms, 8 k-points, 6 steps) on 16 vCPUs (AMD EPYC), summing to 2.7 min.", "r²SCAN+rVV10 single point, 6 runs (cell with vacuum): from 7 s (24 atoms, 25 k-points) to 31 s (40 atoms, 15 k-points) on 16 vCPUs (AMD EPYC), summing to 99 s.", "r²SCAN+rVV10 single point, 6 runs: from 6 s (8 atoms, 100 k-points) to 23 s (24 atoms, 6 k-points, cell with vacuum) on 4 vCPUs (AMD EPYC), summing to 71 s.", "r²SCAN+rVV10 single point with band energies, 3 runs (cell with vacuum): from 14 s (24 atoms, 25 k-points, bands at 12 k-points) to 48 s (40 atoms, 15 k-points, bands at 18 k-points) on 16 vCPUs (AMD EPYC), summing to 1.8 min.", "r²SCAN+rVV10 single point with band energies (8 atoms, 75 k-points, bands at 1 k-point): 5 s on 4 vCPUs (AMD EPYC).", "HSE06 single point with band energies (8 atoms, 75 k-points, bands at 3 k-points): 16 s on 16 vCPUs (AMD EPYC).", "HSE06 single point, 3 runs (cell with vacuum): from 16 s (16 atoms, 9 k-points) to 61 s (24 atoms, 9 k-points) on 16 vCPUs (AMD EPYC), summing to 1.9 min.", "Together these used 4.3 vCPU-hours.", "These runs were for 3 cuts of its faces together."]}}